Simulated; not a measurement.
{"material": "TiNi₂Ga on SiGe(110)", "family": "metallic compounds on silicon and germanium", "design": {"semiconductor": "SiGe", "face": "(110)", "contact": "TiNi2Ga"}, "name": "TiNi₂Ga on SiGe(110)", "semiconductor": "SiGe", "semiconductor_face": "(110)", "contact": "TiNi2Ga", "contact_structure": "relaxed from COD 1522461", "contact_space_group": "Fm-3m", "spin": "none, so any magnetic order is left out", "terminating_element": null, "segregated_element": null, "method": "Periodic cells of alternating semiconductor and contact, each with two interfaces and its own orientation of the contact, which takes the strain. The learned potential PET-MAD chose each cell's endings and arrangement. Our DFT code then relaxed all but the semiconductor's middle in r²SCAN (PAW, 480 eV). A barrier joins r²SCAN's Fermi level to the bulk's HSE06 band edges through the electrostatic potential in that middle, with spin–orbit coupling in the valence edge. It and the interface energy are means of the cell's two interfaces. The interface energy is against the bulk semiconductor and the strained contact, whose strain energy is the learned potential's, at the chemical potentials given, which are in the middle of any range that is left free, and against the pure element for any added atoms. That with no reservoir has each cell at the potentials that favour it least, of those that the two crystals allow. A relaxation has settled once its forces are under 0.12 eV/Å and the next step promises under 0.03 eV, or once they are under 0.35 eV/Å and two steps have gained under 0.03 eV.", "check_against_measurements": {"summary": "This method failed its comparison with measurements on such contacts. Against published barriers of 12 compound contacts on Si and Ge, half of them sputtered nitrides and most with one reading, it was 0.30 eV off (root mean square). The difference between two contacts was 0.36 eV off, which is worse than the 0.26 eV of predicting none, and had the right sign in only 7 of 18 pairs that differ by 0.2 eV or more. Three of the nitrides, including the worst miss, had an amorphous layer at the interface, which the calculation lacks, but it fails without them too. SiGe and interface energies are unchecked. So these values are this method's, and aren't known to be a real contact's.", "properties": {}}, "notes": ["with one cell, the barrier is that of the arrangement found, and another search could give a different one", "every interface is clean and at 0 K; the search lets the outer 3 to 4 Å of each crystal mix, which for a reactive metal can take up most or all of the contact, as that may be only 11 Å thick", "the search is short and can miss the lowest arrangement, and the barriers have no image lowering or band bending", "the k-mesh is shifted to leave out the zone's centre, so states at a band's very edge aren't sampled; a negative barrier means that the Fermi level lies in the band, and its size is rough", "VASP supplied the band edges' small steps from the k-mesh to the true extrema, and the spin–orbit shift", "SiGe is an ordered crystal, which stands for the alloy with equal parts"], "electron_barrier_eV": 0.35, "hole_barrier_eV": 0.68, "hse06_band_gap_eV": 1.03, "interface_energy_J_per_m2": 0.59, "interface_energy_with_no_reservoir_J_per_m2": 1.15, "values_are": "means over the cells", "cells_without_a_result": 0, "barrier_standard_error_eV": 0.14, "barrier_standard_error_is": "from the 0.14 eV by which such a contact's cells usually scatter", "chemical_potentials_against_the_elements_eV": {"Si": 0.01, "Ge": 0.01, "Ti": -0.75, "Ni": -0.37, "Ga": -0.75}, "cells": [{"contact_face": "(100)", "contact_strains_percent": [0.8, -4.9], "area_angstrom2": 65.2, "formula": "Ga16Ge39Ni41Si39Ti19", "electron_barrier_eV": 0.35, "hole_barrier_eV": 0.68, "interface_energy_J_per_m2": 0.59, "rough_electron_barriers_at_the_semiconductors_upper_and_lower_faces_from_the_field_in_its_middle_eV": [0.43, 0.27], "k_mesh": [6, 2, 1], "largest_force_eV_per_angstrom": 0.058, "relaxation_settled": true, "thickest_mixed_layer_angstrom": 0.6, "contact_atoms": 76, "contact_atoms_over_3.6_angstrom_from_the_semiconductors": 43, "structure_from_the_learned_potential": {"lattice_angstrom": [[0.0, 5.545, 0.0], [-11.762, 0.0, 0.0], [4.843, 2.71, 38.994]], "species": ["Ni", "Ni", "Ni", "Ni", "Ni", "Ni", "Ni", "Ni", "Ga", "Ga", "Ga", "Ti", "Ti", "Ti", "Ti", "Ga", "Ni", "Ni", "Ni", "Ni", "Ni", "Ni", "Ni", "Ni", "Si", "Si", "Si", "Ge", "Ge", "Ge", "Ti", "Ti", "Ge", "Si", "Si", "Ge", "Ge", "Si", "Si", "Si", "Si", "Ge", "Ge", "Ge", "Si", "Si", "Si", "Ge", "Ge", "Ge", "Si", "Si", "Si", "Ge", "Ge", "Ge", "Si", "Si", "Si", "Ge", "Ge", "Ge", "Si", "Si", "Si", "Ge", "Ge", "Ge", "Si", "Si", "Si", "Ge", "Ge", "Ge", "Si", "Si", "Si", "Ge", "Ge", "Ge", "Si", "Si", "Si", "Ge", "Ge", "Ge", "Ge", "Ge", "Ge", "Si", "Si", "Si", "Si", "Si", "Ge", "Ge", "Si", "Ge", "Ti", "Ge", "Ge", "Ge", "Si", "Si", "Si", "Ni", "Ni", "Ni", "Ni", "Ni", "Ni", "Ni", "Ni", "Ni", "Ti", "Ga", "Ti", "Ga", "Ti", "Ti", "Ga", "Ga", "Ni", "Ni", "Ni", "Ni", "Ni", "Ni", "Ni", "Ni", "Ga", "Ga", "Ga", "Ga", "Ti", "Ti", "Ti", "Ti", "Ni", "Ni", "Ni", "Ni", "Ni", "Ni", "Ni", "Ni", "Ga", "Ga", "Ga", "Ga", "Ti", "Ti", "Ti", "Ti"], "cartesian_positions_angstrom": [[-10.151, 0.543, -16.585], [-1.566, 0.518, -16.446], [-10.154, 3.297, -16.574], [-4.394, 3.344, -16.446], [-1.562, 3.317, -16.43], [-4.396, 0.517, -16.433], [-7.32, 3.347, -16.454], [-7.316, 0.516, -16.45], [-11.702, 4.684, -15.101], [-8.807, 1.92, -15.017], [-2.938, 1.917, -14.978], [-8.797, 4.698, -15.012], [-2.97, 4.693, -14.96], [-5.866, 1.937, -14.986], [-11.708, 1.895, -15.06], [-5.871, 4.699, -14.873], [-1.349, 3.265, -13.475], [-10.347, 3.281, -13.432], [-7.334, 0.623, -13.355], [-1.318, 0.48, -13.4], [-4.429, 0.626, -13.333], [-10.38, 0.474, -13.36], [-7.388, 3.265, -13.343], [-4.374, 3.261, -13.302], [-8.983, 1.918, -12.238], [-2.737, 1.913, -12.261], [-5.896, 2.032, -12.141], [-2.953, 4.678, -12.078], [-8.753, 4.679, -12.071], [-11.756, 4.546, -11.914], [-5.871, 4.812, -11.753], [-11.752, 1.82, -11.697], [-5.877, 1.316, -9.829], [-7.89, 5.417, -9.855], [-3.855, 5.425, -9.872], [-9.706, 1.499, -9.823], [-2.032, 1.503, -9.83], [-11.752, 0.092, -9.743], [-5.875, 2.734, -7.873], [-9.787, 2.803, -7.834], [-1.968, 2.804, -7.839], [-11.757, 4.179, -7.828], [-3.923, 4.141, -7.849], [-7.828, 4.134, -7.838], [0.0, 0.018, -5.87], [-7.832, -0.002, -5.887], [-3.924, -0.003, -5.889], [-1.962, 1.39, -5.889], [-9.795, 1.387, -5.886], [-5.876, 1.38, -5.884], [-9.802, 2.772, -3.921], [-5.881, 2.772, -3.921], [-1.96, 2.772, -3.921], [0.0, 4.158, -3.921], [-7.841, 4.158, -3.921], [-3.921, 4.158, -3.921], [-7.841, 0.0, -1.96], [-3.921, 0.0, -1.96], [0.0, 0.0, -1.96], [-9.802, 1.386, -1.96], [-5.881, 1.386, -1.96], [-1.96, 1.386, -1.96], [-5.881, 2.772, 0.0], [-1.96, 2.772, 0.0], [-9.802, 2.772, 0.0], [-7.841, 4.158, 0.0], [-3.921, 4.158, 0.0], [0.0, 4.158, 0.0], [-3.921, 0.0, 1.96], [0.0, 0.0, 1.96], [-7.841, 0.0, 1.96], [-5.881, 1.386, 1.96], [-1.96, 1.386, 1.96], [-9.802, 1.386, 1.96], [-1.96, 2.772, 3.921], [-9.802, 2.772, 3.921], [-5.881, 2.772, 3.921], [-3.921, 4.158, 3.921], [0.0, 4.158, 3.921], [-7.841, 4.158, 3.921], [0.002, -0.001, 5.879], [-7.848, -0.001, 5.877], [-3.925, 0.018, 5.875], [-1.964, 1.393, 5.893], [-9.802, 1.38, 5.888], [-5.882, 1.394, 5.892], [-7.874, 4.101, 7.797], [-11.74, 4.101, 7.8], [-3.922, 4.208, 7.856], [-1.969, 2.813, 7.841], [-5.88, 2.819, 7.836], [-9.808, 2.687, 7.908], [-0.048, 5.45, 9.747], [-7.799, 5.458, 9.739], [-1.89, 1.459, 9.796], [-5.958, 1.465, 9.789], [-3.928, 5.606, 9.841], [-9.806, 1.261, 9.898], [-3.929, 1.745, 11.869], [-0.595, 4.619, 11.933], [-7.264, 4.62, 11.923], [-3.94, 4.523, 12.019], [-1.159, 1.89, 12.126], [-6.694, 1.89, 12.118], [-9.822, 2.064, 12.197], [-9.82, 4.549, 12.288], [-2.342, 3.339, 13.352], [-2.315, 0.362, 13.315], [-5.529, 3.336, 13.364], [-5.554, 0.365, 13.325], [-11.353, 0.642, 13.376], [-8.274, 0.642, 13.353], [-11.456, 3.135, 13.44], [-8.173, 3.133, 13.416], [-9.805, 4.641, 14.74], [-3.94, 1.863, 14.777], [-3.932, 4.652, 14.888], [-9.796, 1.864, 14.921], [-1.07, 1.846, 15.02], [-6.823, 1.846, 15.013], [-1.025, 4.637, 15.038], [-6.861, 4.638, 15.036], [-8.421, 3.277, 16.371], [-11.183, 3.277, 16.336], [-2.62, 3.219, 16.451], [-5.292, 3.225, 16.418], [-5.293, 0.496, 16.432], [-8.43, 0.444, 16.394], [-11.173, 0.446, 16.352], [-2.621, 0.505, 16.468], [-9.816, 4.629, 17.963], [-6.896, 1.863, 17.91], [-3.971, 4.631, 18.036], [-0.958, 1.865, 17.849], [-0.98, 4.635, 17.849], [-9.821, 1.866, 17.964], [-6.879, 4.629, 17.916], [-3.977, 1.863, 18.053], [-8.319, 0.465, 19.449], [-5.53, 3.252, 19.548], [-2.338, 0.471, 19.4], [-11.35, 3.259, 19.431], [-11.351, 0.471, 19.426], [-8.323, 3.256, 19.47], [-5.534, 0.468, 19.538], [-2.338, 3.259, 19.404], [-9.861, 1.859, 20.95], [-6.951, 4.634, 21.061], [-3.881, 1.859, 20.914], [-0.991, 4.637, 21.024], [-0.997, 1.867, 20.992], [-9.867, 4.636, 20.953], [-6.94, 1.856, 21.037], [-3.878, 4.635, 20.9]]}, "structure_relaxed_in_r2scan": {"lattice_angstrom": [[0.0, 5.545, 0.0], [-11.762, 0.0, 0.0], [4.831, 2.692, 39.029]], "species": ["Ni", "Ni", "Ni", "Ni", "Ni", "Ni", "Ni", "Ni", "Ga", "Ga", "Ga", "Ti", "Ti", "Ti", "Ti", "Ga", "Ni", "Ni", "Ni", "Ni", "Ni", "Ni", "Ni", "Ni", "Si", "Si", "Si", "Ge", "Ge", "Ge", "Ti", "Ti", "Ge", "Si", "Si", "Ge", "Ge", "Si", "Si", "Si", "Si", "Ge", "Ge", "Ge", "Si", "Si", "Si", "Ge", "Ge", "Ge", "Si", "Si", "Si", "Ge", "Ge", "Ge", "Si", "Si", "Si", "Ge", "Ge", "Ge", "Si", "Si", "Si", "Ge", "Ge", "Ge", "Si", "Si", "Si", "Ge", "Ge", "Ge", "Si", "Si", "Si", "Ge", "Ge", "Ge", "Si", "Si", "Si", "Ge", "Ge", "Ge", "Ge", "Ge", "Ge", "Si", "Si", "Si", "Si", "Si", "Ge", "Ge", "Si", "Ge", "Ti", "Ge", "Ge", "Ge", "Si", "Si", "Si", "Ni", "Ni", "Ni", "Ni", "Ni", "Ni", "Ni", "Ni", "Ni", "Ti", "Ga", "Ti", "Ga", "Ti", "Ti", "Ga", "Ga", "Ni", "Ni", "Ni", "Ni", "Ni", "Ni", "Ni", "Ni", "Ga", "Ga", "Ga", "Ga", "Ti", "Ti", "Ti", "Ti", "Ni", "Ni", "Ni", "Ni", "Ni", "Ni", "Ni", "Ni", "Ga", "Ga", "Ga", "Ga", "Ti", "Ti", "Ti", "Ti"], "cartesian_positions_angstrom": [[-10.145, 0.564, -16.581], [-1.511, 0.536, -16.352], [-10.134, 3.32, -16.587], [-4.456, 3.374, -16.45], [-1.517, 3.35, -16.352], [-4.454, 0.53, -16.428], [-7.266, 3.362, -16.533], [-7.268, 0.541, -16.518], [-11.638, 4.714, -15.065], [-8.759, 1.946, -15.02], [-2.987, 1.943, -14.972], [-8.752, 4.719, -15.016], [-3.0, 4.716, -14.944], [-5.884, 1.965, -14.947], [-11.66, 1.941, -15.043], [-5.888, 4.727, -14.812], [-1.333, 3.271, -13.498], [-10.349, 3.319, -13.375], [-7.345, 0.657, -13.324], [-1.323, 0.576, -13.443], [-4.416, 0.657, -13.296], [-10.366, 0.545, -13.35], [-7.351, 3.276, -13.293], [-4.412, 3.272, -13.257], [-8.952, 1.958, -12.225], [-2.756, 1.964, -12.265], [-5.897, 2.027, -12.099], [-2.965, 4.7, -12.089], [-8.748, 4.71, -12.082], [-11.786, 4.64, -11.976], [-5.876, 4.844, -11.704], [-11.727, 1.88, -11.673], [-5.899, 1.285, -9.827], [-7.959, 5.397, -9.837], [-3.822, 5.404, -9.863], [-9.719, 1.499, -9.816], [-2.062, 1.51, -9.837], [-11.785, 0.072, -9.765], [-5.882, 2.704, -7.864], [-9.807, 2.788, -7.818], [-1.969, 2.793, -7.831], [-11.768, 4.182, -7.834], [-3.93, 4.12, -7.849], [-7.841, 4.107, -7.836], [-0.005, 0.01, -5.869], [-7.836, -0.014, -5.89], [-3.93, -0.014, -5.892], [-1.964, 1.384, -5.886], [-9.806, 1.38, -5.878], [-5.882, 1.37, -5.876], [-9.802, 2.772, -3.921], [-5.881, 2.772, -3.921], [-1.96, 2.772, -3.921], [0.0, 4.158, -3.921], [-7.841, 4.158, -3.921], [-3.921, 4.158, -3.921], [-7.841, 0.0, -1.96], [-3.921, 0.0, -1.96], [0.0, 0.0, -1.96], [-9.802, 1.386, -1.96], [-5.881, 1.386, -1.96], [-1.96, 1.386, -1.96], [-5.881, 2.772, 0.0], [-1.96, 2.772, 0.0], [-9.802, 2.772, 0.0], [-7.841, 4.158, 0.0], [-3.921, 4.158, 0.0], [0.0, 4.158, 0.0], [-3.921, 0.0, 1.96], [0.0, 0.0, 1.96], [-7.841, 0.0, 1.96], [-5.881, 1.386, 1.96], [-1.96, 1.386, 1.96], [-9.802, 1.386, 1.96], [-1.96, 2.772, 3.921], [-9.802, 2.772, 3.921], [-5.881, 2.772, 3.921], [-3.921, 4.158, 3.921], [0.0, 4.158, 3.921], [-7.841, 4.158, 3.921], [0.009, -0.011, 5.884], [-7.851, -0.01, 5.882], [-3.92, 0.023, 5.865], [-1.96, 1.39, 5.889], [-9.802, 1.375, 5.881], [-5.882, 1.39, 5.888], [-7.876, 4.091, 7.803], [-11.731, 4.088, 7.805], [-3.919, 4.211, 7.833], [-1.966, 2.811, 7.831], [-5.874, 2.818, 7.825], [-9.803, 2.66, 7.903], [-0.07, 5.441, 9.746], [-7.769, 5.457, 9.735], [-1.873, 1.465, 9.795], [-5.961, 1.474, 9.786], [-3.921, 5.576, 9.817], [-9.806, 1.242, 9.909], [-3.922, 1.782, 11.802], [-0.596, 4.644, 11.965], [-7.259, 4.64, 11.943], [-3.933, 4.516, 11.972], [-1.137, 1.89, 12.113], [-6.709, 1.894, 12.099], [-9.829, 2.103, 12.196], [-9.824, 4.526, 12.337], [-2.305, 3.398, 13.26], [-2.359, 0.389, 13.265], [-5.549, 3.389, 13.276], [-5.509, 0.385, 13.266], [-11.317, 0.677, 13.372], [-8.311, 0.675, 13.33], [-11.47, 3.144, 13.473], [-8.159, 3.14, 13.428], [-9.798, 4.638, 14.733], [-3.939, 1.885, 14.752], [-3.93, 4.657, 14.875], [-9.784, 1.869, 14.92], [-1.138, 1.861, 14.978], [-6.757, 1.859, 14.95], [-1.085, 4.653, 15.022], [-6.806, 4.653, 14.987], [-8.339, 3.271, 16.318], [-11.243, 3.266, 16.288], [-2.61, 3.238, 16.532], [-5.318, 3.242, 16.481], [-5.325, 0.484, 16.495], [-8.344, 0.463, 16.338], [-11.236, 0.471, 16.301], [-2.603, 0.492, 16.543], [-9.804, 4.638, 17.864], [-6.925, 1.867, 17.933], [-3.987, 4.638, 18.074], [-0.924, 1.869, 17.873], [-0.944, 4.64, 17.897], [-9.805, 1.87, 17.898], [-6.908, 4.634, 17.957], [-3.99, 1.867, 18.084], [-8.406, 0.476, 19.474], [-5.556, 3.25, 19.561], [-2.34, 0.486, 19.414], [-11.225, 3.262, 19.447], [-11.225, 0.479, 19.451], [-8.408, 3.253, 19.49], [-5.559, 0.478, 19.553], [-2.343, 3.254, 19.418], [-9.852, 1.87, 21.071], [-6.976, 4.638, 21.091], [-3.893, 1.868, 20.934], [-0.956, 4.643, 20.988], [-0.965, 1.875, 20.969], [-9.849, 4.642, 21.06], [-6.97, 1.862, 21.071], [-3.88, 4.639, 20.914]]}}], "notes_on_the_results": {"notes": ["the search could add or remove atoms at the chemical potentials given, as if from a reservoir, and the interface energy includes what that gained; had the two crystals been their only source, with pure elements left over, the same cells would give 1.15 J/m², or less if those elements reacted in turn"]}, "run_times": ["structure search with the learned potential PET-MAD, 3 runs (106 to 163 atoms): 475 to 784 s each on 16 vCPUs (AMD EPYC).", "r²SCAN relaxation in our DFT code (154 atoms): 232 s on 16 vCPUs (AMD EPYC).", "r²SCAN single point in our DFT code (154 atoms): 828 s on 16 vCPUs (AMD EPYC)."]}